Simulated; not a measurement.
{"formula": "SnP2S6", "space_group": "R3", "property": "relaxed structure and ground state", "method": {"name": "r²SCAN", "program": "dft", "spin_orbit_shift_from": {"band gap": "r²SCAN+SOC", "formation energy": "r²SCAN+SOC"}, "in_general": "The crystal is relaxed with density functional theory in a plane-wave PAW code, using r²SCAN, a meta-GGA functional, with spin. DFT starts from a learned potential's guess (PET-MAD or PET-OMat) where that lies near the starting structure, and from the starting structure too where the guess goes far. A few collinear magnetic orders are tried wherever a moment survives, and the relaxation keeps the starting symmetry unless such an order lowers it. All this is at 0 K, for perfectly ordered crystals, without zero-point energy, spin–orbit coupling, a Hubbard U or long-range dispersion forces."}, "values": {"volume_Å3_per_atom": 23.98, "density_g_per_cm3": 2.87, "formation_energy_eV_per_atom": -0.362, "cohesive_energy_eV_per_atom": 3.45, "band_gap_eV": 1.57, "least_direct_gap_eV": 1.77, "formation_energy_with_spin_orbit_eV_per_atom": -0.36, "band_gap_with_spin_orbit_eV": 1.57, "magnetic_order": "none"}, "structure": {"cell": {"a": 6.068, "c": 20.3}, "sites": [["Sn", "3a", 0, 0, 0], ["P", "3a", 0, 0, 0.2783], ["P", "3a", 0, 0, 0.3877], ["S", "9b", 0.0184, 0.3389, 0.0816], ["S", "9b", 0.019, 0.6813, 0.918]], "relaxed_in": "r²SCAN", "starting_structure": "a calculated one from the Materials Project", "before_relaxation": {"space_group": "R3", "cell": {"a": 6.059, "c": 20.255}, "sites": [["Sn", "3a", 0, 0, 0], ["P", "3a", 0, 0, 0.2782], ["P", "3a", 0, 0, 0.3877], ["S", "9b", 0.0183, 0.3397, 0.0816], ["S", "9b", 0.0191, 0.6808, 0.9179]]}}, "notes_on_the_results": {"notes": ["Relaxed SnP₂S₆: space group R3, 9 atoms in the primitive cell, 23.98 Å³ per atom, 2.87 g/cm³", "Neighbours: Sn has 6 S at 2.60 Å [SnS₆ octahedron, angles 83 to 99°]. P1 has 3 S at 2.03 Å and 1 P at 2.22 Å. P2 has 3 S at 2.03 Å and 1 P at 2.22 Å. S1 has 1 P at 2.03 Å and 1 Sn at 2.60 Å (P–S–Sn 104°). S2 has 1 P at 2.03 Å and 1 Sn at 2.60 Å (P–S–Sn 105°).", "The strongest bonds, judged by their lengths, form layers, and the shortest contact between those is S–S at 3.96 Å.", "Formation energy: −0.362 eV per atom, from grey Sn (space group Fd-3m), black P (space group Cmce; measured enthalpies usually start from red P or else from white P, which lies higher) and orthorhombic S₈ (space group Fddd).", "Magnetism: no moments survive from a start with parallel spins.", "Band gap (r²SCAN): 1.57 eV, indirect, from a point near k = (0.32, 0.34, 0.59) to Γ. The least direct gap is 1.77 eV, at a point near k = (0.66, −0.34, 0.06). Here k is in the reciprocal axes of the conventional cell.", "Band gap in r²SCAN, with spin–orbit coupling: 1.57 eV, against 1.57 eV without it. With it the least direct gap is 1.76 eV.", "In r²SCAN the coupling raises the formation energy by 0.002 eV per atom, to −0.360."]}, "run_times": {"this_calculation": ["r²SCAN single point, 2 runs (9 atoms): 5 s (32 k-points) and 8 s (50 k-points, spin-polarised) on 4 vCPUs (Intel Xeon).", "r²SCAN relaxation (9 atoms, 50 k-points, 8 steps): 22 s on 4 vCPUs (Intel Xeon).", "r²SCAN relaxation (9 atoms, 196 k-points, 2 steps): 10 s on 16 vCPUs (Intel Xeon).", "r²SCAN single point with band energies, 3 runs (9 atoms, 50 k-points): from 11 s (bands at 30 k-points) to 15 s (bands at 41 k-points) on 4 vCPUs (Intel Xeon), summing to 41 s.", "r²SCAN+SOC single point with band energies (9 atoms, 32 k-points, bands at 12 k-points): 9 s on 16 vCPUs (Intel Xeon).", "Together these used 10 vCPU-minutes."]}}